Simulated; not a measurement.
{"formula": "Ag2RuCl6", "space_group": "P-1", "property": "magnetic ordering temperature, exchange couplings and magnons", "method": {"name": "r²SCAN+rVV10 fit to collinear orders' energies, with a classical Monte Carlo", "program": "The DFT code and UppASD 6.0.2", "known_error": "On insulators in our tests, it came within a quarter of the measured ordering temperature for 8 of 17, and was mostly too high."}, "notes": ["These values belong to the calculated collinear order, which may well not be the real one, and another order would have others.", "The couplings are from the energies of collinear orders, with the relaxed crystal held. 17 runs were made, in cells of up to 36 atoms. The k-meshes have 30 to 60 points.", "The magnons are from linear spin-wave theory without anisotropy.", "The Curie–Weiss temperature is much rougher than an ordering temperature, and can have the wrong sign where couplings compete.", "A coupling's neighbours are the number of such pairs that an atom of its first site has, on average.", "With the same couplings, quantum spins S would have mean-field and Curie–Weiss temperatures (S + 1)/S times as large as these classical ones.", "The remaining notes are on the crystal's structure and ground state.", "Without a U, the gap in r²SCAN+rVV10 of a compound with moments on an open d shell can be several times too narrow.", "r²SCAN+rVV10 can choose the wrong magnetic order, or give one to a crystal that really has none."], "caution": "Some of these results are doubtful; see the notes after them.", "structure": {"cell": {"a": 6.272, "b": 6.313, "c": 6.516, "alpha": 61.83, "beta": 63.71, "gamma": 66.88}, "sites": [["Ag", "2i", 0.2275, 0.3147, 0.2596], ["Ru", "1a", 0, 0, 0], ["Cl", "2i", 0.1785, 0.3285, 0.6956], ["Cl", "2i", 0.2289, 0.9217, 0.2373], ["Cl", "2i", 0.3095, 0.7241, 0.8174]], "relaxed_in": "r²SCAN+rVV10", "starting_structure": "a calculated one, made by putting other elements into a structure from the Materials Project or the Crystallography Open Database and relaxing it with the learned potential PET-OMat"}, "values": {"neel_temperature_K": 39, "mean_field_temperature_K": 61, "curie_weiss_temperature_K": -45, "model_keeps_the_order": true, "magnon_bandwidth_meV": 19, "fastest_magnon_speed_km_per_s": 12, "slowest_magnon_speed_km_per_s": 5.0, "mean_spins_with_what_they_induce_μB": {"Ru": 2.0}, "chief_couplings": [{"pair": "Ru–Ru", "distance_Å": 6.27, "neighbours": 2, "spins": "opposed", "J_meV": -5.36}, {"pair": "Ru–Ru", "distance_Å": 6.52, "neighbours": 2, "spins": "opposed", "J_meV": -1.46}, {"pair": "Ru–Ru", "distance_Å": 6.59, "neighbours": 2, "spins": "parallel", "J_meV": 0.58}, {"pair": "Ru–Ru", "distance_Å": 6.75, "neighbours": 2, "spins": "parallel", "J_meV": -0.32}, {"pair": "Ru–Ru", "distance_Å": 6.94, "neighbours": 2, "spins": "parallel", "J_meV": 0.81}]}, "ground_state": {"method": "r²SCAN+rVV10", "program": "dft", "energy_above_hull_meV_per_atom": 0, "magnetic_order": "antiferromagnetic", "kind_of_order_is_decided_in_this_method": false}, "notes_on_the_results": {"notes": ["They are fitted to E = −Σ J e·e over pairs of unit vectors, so a positive J favours parallel spins. There are 7 couplings, out to 8.8 Å, which take in those of longer bonds. Of the couplings, 2 are too small to tell from none, and taken as none. The fit misses the energies by 0.32 meV per spin, where those energies span 16 meV per spin. So large a misfit could hide weak couplings that matter, so the results are rough.", "All of one atom's couplings add up to: Ru +15.8 meV. In such a sum each counts as positive where it favours this order. In the model, parallel spins lie 14 meV per spin above this order, with the structure held.", "In the model this order is stable against every small turn, so no spiral, canting or other order lies lower.", "The remaining notes are on the crystal's structure and ground state.", "The crystal's relaxation began in space group R-3 with 9 atoms in the primitive cell, and didn't keep that symmetry.", "The magnetic order is undecided, since the states that were compared may fill their orbitals differently.", "The ground state leaves out spin–orbit coupling, which is strong on Ru, and can change or remove the moments, and with them the order and any gap."]}, "run_times": {"this_property": ["r²SCAN+rVV10 single point, 17 runs (spin-polarised): from 27 s (18 atoms, 60 k-points) to 1.8 min (36 atoms, 30 k-points) on 16 vCPUs (Intel Xeon), summing to 17 min.", "UppASD, classical Heisenberg Monte Carlo temperature scan with the model's ground state and spin waves (2 spins and 10 couplings per cell, supercells of some thousands of spins): 13 s on 16 vCPUs (Intel Xeon).", "Together these used 4.6 vCPU-hours."]}}